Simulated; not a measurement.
{"formula": "NbNi2TeSe2", "space_group": "P2_1/m", "property": "Bader charges", "method": {"name": "r²SCAN+rVV10, with Bader's analysis of the density", "program": "our DFT code", "known_error": "In our tests on over 100 crystals, our DFT code's and VASP's mean charges of an element differed by 0.01 e in the median, and by about 0.3 e at most, in perchlorates, where our DFT code's match a calculation with all the electrons."}, "notes": ["Sites are numbered by element in the order of the structure's list, and are given only where an element's atoms differ by 0.05 e or more.", "A Bader charge is not an oxidation state: in a salt it's usually smaller, and in an alloy it also counts how the atoms share the space.", "Our own script averages the atoms' charges, and gives any maximum of the density on a bond between two like atoms of a non-metal or metalloid to those atoms.", "Electrons between the atoms, as in an electride, count as an atom's unless the density has a maximum there.", "The values leave out spin–orbit coupling."], "caution": "The crystal's structure or ground state is in some doubt; see the notes after the results.", "structure": {"cell": {"a": 7.006, "b": 3.592, "c": 9.962, "beta": 105.53}, "sites": [["Ni", "2e", 0.0584, 0.25, 0.4333], ["Ni", "2e", 0.5938, 0.25, 0.0873], ["Nb", "2e", 0.2219, 0.25, 0.701], ["Te", "2e", 0.9735, 0.25, 0.1685], ["Se", "2e", 0.5731, 0.25, 0.8445], ["Se", "2e", 0.7208, 0.25, 0.4861]], "relaxed_in": "r²SCAN+rVV10", "starting_structure": "a calculated one from the Open Quantum Materials Database"}, "values": {"mean_charges_e": {"Ni": 0.05, "Nb": 1.4, "Te": -0.36, "Se": -0.58}, "charges_of_unlike_sites_e": {"Ni1": -0.02, "Ni2": 0.13, "Se1": -0.54, "Se2": -0.61}, "mean_basin_volumes_Å3": {"Ni": 12.3, "Nb": 13.6, "Te": 31.3, "Se": 25.7}}, "ground_state": {"method": "r²SCAN+rVV10", "program": "our DFT code", "energy_above_hull_meV_per_atom": 46, "magnetic_order": "none"}, "notes_on_the_results": {"notes": ["The remaining notes are on the crystal's structure and ground state.", "Another structure of this formula, one from OQMD in space group P2_1/m too but with its atoms arranged differently, lies 21 meV per atom below the crystal."]}, "run_times": {"this_property": ["Our DFT code, r²SCAN+rVV10 single point with Bader charges (12 atoms, 392 k-points): 43 s on 16 vCPUs (Intel Xeon)."]}}